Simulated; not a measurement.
{"formula": "Mg2Zr2GaAl", "space_group": "P-6m2", "property": "plasma frequency and Fermi velocity", "method": {"name": "r²SCAN", "program": "The DFT code and BoltzTraP2 26.3.1", "known_error": "In our tests on 28 metals, its plasma frequencies missed the measured ones by 13% in the median and were mostly too high, most of all in the magnets Fe and FeSn, at 1.7 and 2.6 times the measured."}, "notes": ["BoltzTraP2 interpolated the bands from 880 irreducible k-points. The sums over the Fermi surface are at 300 K, without spin–orbit coupling. The plasma frequency is Drude's, unscreened. All electrons are taken to have one mean free path λ, which isn't calculated. Correlations that make electrons heavier are left out."], "values": {"plasma_frequency_eV": 2.3, "rms_fermi_velocity_1e5_m_per_s": 3.67, "resistivity_times_mean_free_path_1e-16_ohm_m2": 37.2, "lowest_plasma_frequency_eV": 2.15, "highest_plasma_frequency_eV": 2.56, "resistivity_times_mean_free_path_along_best_axis_1e-16_ohm_m2": 32.9, "resistivity_times_mean_free_path_along_worst_axis_1e-16_ohm_m2": 39.7}, "structure": {"cell": {"a": 4.599, "c": 6.374}, "sites": [["Mg", "1a", 0, 0, 0], ["Mg", "1d", "1/3", "2/3", 0.5], ["Zr", "2i", "2/3", "1/3", 0.2452], ["Ga", "1b", 0, 0, 0.5], ["Al", "1c", "1/3", "2/3", 0]], "relaxed_in": "r²SCAN", "starting_structure": "a calculated one from the Open Quantum Materials Database"}, "ground_state": {"method": "r²SCAN", "program": "dft", "energy_above_hull_meV_per_atom": 110, "magnetic_order": "none"}, "notes_on_the_results": {"notes": ["The plasma frequency is 2.15 eV in the ab plane and 2.56 along c, with a root mean square of 2.30. On their own k-mesh, these sums have 0.29 states per eV and atom at the Fermi level.", "The resistivity times λ is 39.7 × 10⁻¹⁶ Ω m² in the ab plane and 32.9 along c, with a harmonic mean of 37.2."]}, "run_times": {"this_property": ["r²SCAN single point with band energies, 2 runs (6 atoms, 486 k-points): 12 s (bands at 70 k-points) and 14 s (bands at 144 k-points) on 4 vCPUs (AMD EPYC).", "r²SCAN single point with band energies, 5 runs (6 atoms, 486 k-points): from 8 s (bands at 320 k-points) to 18 s (bands at 880 k-points) on 16 vCPUs (AMD EPYC), summing to 55 s.", "BoltzTraP2, band interpolation and Boltzmann transport, 4 runs (6 atoms, 4 bands): from 4 s (70 irreducible k-points) to 10 s (880 irreducible k-points) on 4 vCPUs (Intel Xeon), summing to 22 s.", "Together these used 18 vCPU-minutes."]}}